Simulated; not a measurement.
{"formula": "GdNi4Si", "space_group": "Cmmm", "property": "magnetic ground state among collinear orders", "method": {"name": "r²SCAN", "program": "dft", "known_error": "On compounds whose moments are Gd's in our tests, it told rightly whether a magnet has a net moment or is an antiferromagnet in 74 of 88, and gave a net moment to 14 of the 68 antiferromagnets. Its competing phases and elements may have used one too. Put on one zero, their energies agreed within 0.13 meV per atom in nine of ten, but about one magnetic run in fifty ended in another state."}, "notes": ["The moments are spins alone, and a site's is that within a sphere whose radius is about 0.4 of its atom's shortest bond.", "A label such as Ni1 counts that element's sites, in the structure's order.", "The polarisation is averaged over about 0.1 eV.", "r²SCAN can choose the wrong magnetic order in a metal."], "caution": "Some of these results are doubtful; see the notes after them.", "structure": {"cell": {"a": 5.053, "b": 8.139, "c": 3.919}, "sites": [["Gd", "2a", 0, 0, 0], ["Ni", "4f", 0.25, 0.25, 0.5], ["Ni", "4i", 0, 0.3414, 0], ["Si", "2c", 0.5, 0, 0.5]], "relaxed_in": "r²SCAN", "starting_structure": "a calculated one from the Open Quantum Materials Database"}, "values": {"magnetic_order": "ferromagnetic", "kind_of_order_is_decided_in_this_method": false, "net_moment_μB_per_formula_unit": 7.1, "magnetisation_T": 1.03, "site_moments_μB": {"Gd": 7.02, "Ni1": -0.04, "Ni2": -0.04}, "spin_polarisation_at_fermi_level_percent": 4, "list_of_orders": [{"order": "parallel spins", "energy_meV_per_magnetic_atom": 0}, {"order": "spins opposed in all of the Gd–Gd pairs at 3.92 Å and all at 4.79 Å", "energy_meV_per_magnetic_atom": 1.4}, {"order": "spins opposed in none of the Gd–Gd pairs at 3.92 Å and half at 4.79 Å", "energy_meV_per_magnetic_atom": 4.1}, {"order": "spins opposed in none of the Gd–Gd pairs at 3.92 Å and all at 4.79 Å", "energy_meV_per_magnetic_atom": 5.4}]}, "measured": ["Measured: saturation moment per atom 1.2 μB (powder, 5 K, magnetisation in 50 kOe)."], "ground_state": {"method": "r²SCAN", "program": "dft", "energy_above_hull_meV_per_atom": 0}, "notes_on_the_results": {"notes": ["By their coarse meshes of k-points, the list's energies can be several meV off.", "The magnetic order is undecided, since the lowest states are too close to rank with confidence. One of them has opposed spins and no net moment, and the values are for another.", "This is the lowest state found from six collinear starts. The list's distances and energies, per Gd, are from rougher runs with fewer k-points, on the structure relaxed from parallel spins. With the full k-points, and relaxed only where that promised a gain, the best other state lies 0.8 meV per Gd higher. The list leaves out further states, from +5.5 up."]}}